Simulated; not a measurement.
{"formula": "K3TlIn2Br6", "space_group": "C2/m", "property": "Bader charges", "method": {"name": "r²SCAN+rVV10, with Bader's analysis of the density", "program": "our DFT code", "known_error": "In our tests on over 100 crystals, our DFT code's and VASP's mean charges of an element differed by 0.01 e in the median, and by about 0.3 e at most, in perchlorates, where our DFT code's match a calculation with all the electrons."}, "notes": ["A Bader charge is not an oxidation state: in a salt it's usually smaller, and in an alloy it also counts how the atoms share the space.", "Our own script averages the atoms' charges, and gives any maximum of the density on a bond between two like atoms of a non-metal or metalloid to those atoms.", "The values leave out spin–orbit coupling.", "The remaining notes are on the crystal's structure and ground state.", "Without spin–orbit coupling, the gap in r²SCAN+rVV10 of a halide of Tl or Pb is typically about 10% too narrow.", "With spin–orbit coupling a gap in r²SCAN+rVV10 is usually too narrow, so it needn't be nearer the real one than the gap without."], "structure": {"cell": {"a": 20.326, "b": 4.619, "c": 9.343, "beta": 104.22}, "sites": [["K", "2a", 0, 0, 0], ["K", "4i", 0.3334, 0, 0.6668], ["Tl", "2c", 0, 0, 0.5], ["In", "4i", 0.3332, 0, 0.1666], ["Br", "4i", 0.1655, 0, 0.0866], ["Br", "4i", 0.1684, 0, 0.5804], ["Br", "4i", 0.4987, 0, 0.7543]], "relaxed_in": "r²SCAN+rVV10", "starting_structure": "a calculated one from the Alexandria database"}, "values": {"mean_charges_e": {"K": 0.83, "Tl": 0.67, "In": 0.72, "Br": -0.77}, "mean_basin_volumes_Å3": {"K": 21.8, "Tl": 33.3, "In": 32.4, "Br": 43.6}}, "ground_state": {"method": "r²SCAN+rVV10", "program": "our DFT code", "energy_above_hull_meV_per_atom": 37, "magnetic_order": "none"}, "run_times": {"this_property": ["Our DFT code, r²SCAN+rVV10 single point with Bader charges (12 atoms, 96 k-points): 14 s on 16 vCPUs (Intel Xeon)."]}}